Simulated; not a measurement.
{"formula": "Sr2Pd3GeSb4", "space_group": "P-4m2", "property": "electric field gradients and quadrupole couplings", "method": {"name": "r²SCAN", "program": "our DFT code", "known_error": "In our tests on 74 crystals, 83 quadrupole couplings of various elements lay typically 10% from the measured ones, and within 25% four times in five, though small ones can be far off."}, "notes": ["The gradients are for atoms at rest. Vzz is the tensor's principal value of largest size. A coupling is the size of eQVzz/h, for the isotope's tabulated quadrupole moment Q (Stone, IAEA, INDC(NDS)-0833, 2021). A site's number counts its element's sites in the structure's order.", "Spin–orbit coupling is left out, which can move the gradients at and beside Sb. In our tests it moved some heavy elements' by next to nothing, and Bi's in Bi₂Se₃ by over half."], "caution": "Some of these results are doubtful; see the notes after them.", "values": {"sites": {"Sr": {"Vzz_1e21_V_per_m2": -1.36, "asymmetry": 0.22, "isotope": "87Sr", "quadrupole_coupling_size_MHz": 10.0, "highest_NQR_line_MHz": 1.66}, "Pd1": {"Vzz_1e21_V_per_m2": -3.37, "asymmetry": 0.0, "isotope": "105Pd", "quadrupole_coupling_size_MHz": 53.8, "highest_NQR_line_MHz": 16.1}, "Pd2": {"Vzz_1e21_V_per_m2": -1.85, "asymmetry": 0.32, "isotope": "105Pd", "quadrupole_coupling_size_MHz": 29.5, "highest_NQR_line_MHz": 8.68}, "Ge": {"Vzz_1e21_V_per_m2": -10.3, "asymmetry": 0.0, "isotope": "73Ge", "quadrupole_coupling_size_MHz": 49.0, "highest_NQR_line_MHz": 8.16}, "Sb1": {"Vzz_1e21_V_per_m2": -19.0, "asymmetry": 0.0, "Vzz_axis": "along c", "isotope": "121Sb", "quadrupole_coupling_size_MHz": 250, "highest_NQR_line_MHz": 75.0}, "Sb2": {"Vzz_1e21_V_per_m2": -23.5, "asymmetry": 0.0, "Vzz_axis": "along c", "isotope": "121Sb", "quadrupole_coupling_size_MHz": 308, "highest_NQR_line_MHz": 92.4}, "Sb3": {"Vzz_1e21_V_per_m2": 22.4, "asymmetry": 0.2, "Vzz_axis": "at right angles to c", "isotope": "121Sb", "quadrupole_coupling_size_MHz": 294, "highest_NQR_line_MHz": 87.5}}}, "structure": {"cell": {"a": 4.767, "c": 10.679}, "sites": [["Sr", "2g", 0, 0.5, 0.2496], ["Pd", "1a", 0, 0, 0], ["Pd", "2g", 0, 0.5, 0.6217], ["Ge", "1b", 0.5, 0.5, 0], ["Sb", "1c", 0.5, 0.5, 0.5], ["Sb", "1d", 0, 0, 0.5], ["Sb", "2g", 0, 0.5, 0.868]], "relaxed_in": "r²SCAN", "starting_structure": "a calculated one from the Alexandria database"}, "ground_state": {"method": "r²SCAN", "program": "our DFT code", "energy_above_hull_meV_per_atom": 76, "magnetic_order": "none"}, "notes_on_the_results": {"notes": ["By Löwdin's projections, Sb1's p orbital along the axis of Vzz holds 1.30 electrons, and the two across it 1.07 each on average; Sb2's p orbital along the axis of Vzz holds 1.31 electrons, and the two across it 1.04 each on average; Sb3's p orbital along the axis of Vzz holds 0.96 electrons, and the two across it 1.24 each on average. These counts move charge from anions to cations, so they compare only between sites with like neighbours, and to about 0.03 electron. In our tests such counts followed large changes of a gradient, but not always those of about 10%.", "The gradient at Pd1 and Pd2 is what is left of large parts that cancel. In our repeats of gradients over 0.3 × 10²¹ V/m² that passed our other checks, our DFT code's and VASP's sizes differed by over a quarter at 3 of 36 sites of Pd and 12 of 55 of Pt.", "At Sr, Pd1, Pd2 and Ge, a coarser mesh of k-points may change the gradient by up to a quarter, or by 0.04 × 10²¹ V/m² where it is small."]}, "run_times": {"this_property": ["Our DFT code, r²SCAN single point with electric field gradients, 2 runs (10 atoms): 18 s (768 k-points) and 25 s (1,620 k-points) on 16 vCPUs (AMD EPYC).", "Our DFT code, r²SCAN single point (10 atoms, 384 k-points): 45 s on 4 vCPUs (AMD EPYC).", "Together these used 14 vCPU-minutes."]}}